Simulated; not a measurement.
{"formula": "V4C3S", "space_group": "P6_3/mmc", "property": "relaxed structure and formation energy", "method": {"name": "r²SCAN", "program": "dft", "known_error": "On magnetic metals in our tests, it missed measured formation enthalpies by 0.08 eV per atom and volumes by 2% on average. Its competing phases and elements may have used any of our builds. Put on one zero, their energies agreed within 0.13 meV per atom in nine of ten, but about one magnetic run in fifty ended in another state."}, "notes": ["A learned potential took the relaxation's first steps, and DFT finished it. No distortion of lower symmetry was looked for, except any that an order of spins or orbitals brings, so the crystal may be unstable against one.", "The hull is built from a list of measured and predicted phases of these elements, in the same method. Most of those were relaxed by a learned potential and then loosely by DFT, which in a few left the potential's cell as it was.", "In our tests the cohesive energies of 22 transition metals missed by 0.4 eV per atom on average, and a compound carries its elements' errors in proportion.", "The states at the Fermi level are averaged over about 0.1 eV.", "A label such as V1 counts that element's sites, in the structure's order.", "The formation energy is relative to bcc V, graphite and orthorhombic S₈.", "Our list of phases has no other structure of this formula, so none was compared.", "r²SCAN can give a metal moments that are too large, or that the real one lacks, and can choose the wrong order."], "structure": {"cell": {"a": 2.996, "c": 20.655}, "sites": [["V", "4e", 0, 0, 0.1667], ["V", "4f", "1/3", "2/3", 0.0591], ["C", "2a", 0, 0, 0], ["C", "4f", "1/3", "2/3", 0.6156], ["S", "2c", "1/3", "2/3", 0.25]], "relaxed_in": "r²SCAN", "before_relaxation": {"source": "a calculated one from the Open Quantum Materials Database", "space_group": "P6_3/mmc", "cell": {"a": 2.99, "c": 20.686}, "sites": [["V", "4e", 0, 0, 0.167], ["V", "4f", "1/3", "2/3", 0.0592], ["C", "2a", 0, 0, 0], ["C", "4f", "1/3", "2/3", 0.6156], ["S", "2c", "1/3", "2/3", 0.25]]}}, "values": {"formation_energy_eV_per_atom": -0.67, "energy_above_hull_meV_per_atom": 114, "cohesive_energy_eV_per_atom": 6.23, "band_gap_eV": 0.0, "states_at_fermi_level_per_eV_per_atom": 0.37, "unenhanced_sommerfeld_coefficient_mJ_per_K2_per_mol_of_atoms": 0.88, "density_g_per_cm3": 5.62, "volume_Å3_per_atom": 10.03, "magnetic_order": "antiferromagnetic", "kind_of_order_is_decided_in_this_method": true, "net_moment_μB_per_formula_unit": 0.0, "dimensions_of_bonding": 3, "is_polar": false, "nearest_neighbours_Å": {"V–C": 2.03, "V–S": 2.44}, "neighbours": {"V1": "3 C at 2.03 Å, 3 S at 2.44 Å and 9 V (3 at 2.82 and 6 at 3.00 Å) [VC₃S₃ octahedron, angles 76 to 95°]", "V2": "6 C (3 at 2.09 and 3 at 2.12 Å) and 12 V (3 at 2.82, 3 at 2.99 and 6 at 3.00 Å) [VC₆ octahedron]", "C1": "6 V at 2.12 Å", "C2": "6 V (3 at 2.03 and 3 at 2.09 Å)", "S": "6 V at 2.44 Å"}, "lowest_mixture_of_other_formulas": [{"formula": "V6C5", "space_group": "P3_112", "share_of_atoms": 0.688, "formation_energy_eV_per_atom": -0.662, "structure_is_from": "the Materials Project"}, {"formula": "VS", "space_group": "P6_3/mmc", "share_of_atoms": 0.25, "formation_energy_eV_per_atom": -1.319, "structure_is_from": "the Materials Project"}, {"formula": "C", "share_of_atoms": 0.062}], "energy_above_that_mixture_meV_per_atom": 114}, "notes_on_the_results": {"notes": ["Through its 3 C and 3 S, V1 shares a face with 1 V, edges with 9 V, and corners with 9 V (V–C/S–V 138 to 177°). Through its 6 C, V2 shares edges with 12 V, and corners with 6 V (V–C–V 177 to 180°)."]}, "run_times": {"relaxation_and_ground_state": ["The learned potential PET-OMat, first guess at the structure, which DFT may not use (16 atoms): 7 s on 4 vCPUs (Intel Xeon).", "r²SCAN single point, 10 runs (16 atoms): from 10 s (128 k-points, spin-polarised) to 73 s (338 k-points, spin-polarised, light settings) on 4 vCPUs, summing to 4.3 min.", "r²SCAN single point, 5 runs (spin-polarised): from 15 s (16 atoms, 338 k-points, light settings) to 48 s (32 atoms, 450 k-points) on 16 vCPUs, summing to 2.6 min.", "r²SCAN relaxation, 5 runs (spin-polarised): from 18 s to 68 s (both of those: 16 atoms, 294 k-points, 5 steps) on 16 vCPUs, summing to 2.6 min.", "r²SCAN single point with band energies (32 atoms, 450 k-points, bands at 156 k-points, spin-polarised): 63 s on 16 vCPUs (AMD EPYC).", "Together these used 2.0 vCPU-hours."]}}